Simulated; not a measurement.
{"title": "A matched pair for the selective deposition of Mo: MoCl₅, with AcOH as the inhibitor, on Mo(110) and on SiO₂", "precursor": "MoCl₅ [molybdenum pentachloride]", "inhibitor": "AcOH [acetic acid]", "co-reactant": "H₂ [hydrogen]", "series": ["Selective deposition: MoCl₅ [molybdenum pentachloride], after AcOH [acetic acid], on two surfaces. The first is each member in turn, and the second is amorphous SiO₂ with 4.1 OH per nm²", "Selective deposition: each precursor, after AcOH [acetic acid], on two surfaces. The first is bare Mo(110), and the second is amorphous SiO₂ with 4.1 OH per nm²", "Selective deposition: MoCl₅ [molybdenum pentachloride], after each inhibitor, on two surfaces. The first is bare Mo(110), and the second is amorphous SiO₂ with 4.1 OH per nm²", "Selective deposition: MoCl₅ [molybdenum pentachloride], after AcOH [acetic acid], on two surfaces. The first is bare Mo(110), and the second is each member in turn"], "method": "Plane-wave PAW DFT, on periodic slabs. Learned potentials quenched any glass and proposed the poses and paths, and r²SCAN+rVV10 refined the lowest, so it gives the structures, bond lengths and charges. The other functionals' energies are single points on those structures, with hybrids only where the slab has a gap. A lower pose or path may exist, and only a few sorts of first reaction were searched. On a layer those were up to three sorts at what is left of the surface, and one attack on the inhibitor.", "known_errors": "Such calculations failed our test of whether they predict a measured selectivity. A kinetic rule, which we fixed beforehand, turned their energies into a call of growth on one surface, on the other, or with no selectivity. It was right for 22 of 50 published cases (44%), where always saying “no selectivity” is right for 25. Of the 25 selective cases it got 6 and had 3 backwards, and it called 9 of the other 25 selective. Where all the functionals agreed it was right for 19 of 38. On 24 further cases it got 11, as does that same guess. This tests the slabs, the energies and that rule together, and says nothing of any one energy's accuracy. The simpler comparisons of rates that are given here weren't tested themselves, and neither they nor the methods' agreement should be read as a forecast of whether or where a film grows. Each surface is one small, ideal patch, which is taken to stay as it is. A rate is that of the most reactive site that was found, however scarce, so a face with few such sites can seem as reactive as one with many. Steps, grain boundaries, dirt, later reactions, the precursor's decomposition in the gas and the growth of nuclei are left out, so a ratio of first steps' rates isn't a film's selectivity. This method's transition states missed our check against measurements: r²SCAN+rVV10 put 18 of 19, mostly of small molecules on silicon and metals, lower against the gas than experiments do, and was off by 0.38 eV on average (76% of their mean size, or 3.7 decades in a rate at 250 °C), and rev-vdW-DF2 by 0.30 eV (59%). A second check judged r²SCAN+rVV10's mean errors by pass marks that we fixed beforehand. Its measurements are mostly of small molecules, and its desorptions mostly of weakly bound ones, near 200 K. The 55 free-energy barriers to desorption from metals were 22% off, mostly too high, which passes, but is no better than guessing one value for all (rev-vdW-DF2 was 30% off, mostly too low, and misses). Without Au and Ag r²SCAN+rVV10's error is 32%, which would miss. The 31 on bare oxides and graphite were 18% off, which passes (rev-vdW-DF2 was 29% off, and misses). The 20 prefactors of desorption were 1.5 decades off, mostly too high, which only just passes, but is no better than guessing one value for all. The 16 free-energy barriers to a first reaction on metals were 26% off, mostly too low, which misses (rev-vdW-DF2 was 26% off, mostly too low, and misses). The 14 free-energy barriers to a layer's decomposition on metals were 51% off, mostly too high, which misses, and is no better than guessing one value for all (rev-vdW-DF2 was 50% off, and misses). The worst was four times too high, in a perfect layer that left its fragments no free site, and 3 more layers gave no value. The 10 chances that a precursor reacts at a collision were 4.2 decades off, too high in 8, which misses, and is no better than guessing one value for all (rev-vdW-DF2 was 4.0 decades off, too high in 8, and misses). About half of those references are our estimates from the dose that saturates a face, whereas the calculation is for its best site. The 12 chances that H₂ or CH₄ reacts at a collision with a metal were 1.6 decades off, too high in 12, which passes (rev-vdW-DF2 was 1.0 decades off, too high in 10, and passes). The 43 full layers' densities were 27% off, which misses. On metals the outcome was right for 42 of 43 molecules that react on heating, and 18 of 27 that leave whole, which misses. Another 5 of its slowest cases hadn't ended. No rate was checked for a precursor of Mo, Ru or Hf, on a native oxide, or for any precursor on a layer. The SiO₂ slab isn't in its lowest form. The values here count from the slab as it was prepared, unless they say otherwise.", "definitions": "Energies are electronic ones, in eV, with no zero-point term. A binding energy, a top and a reaction energy count from the surface and the molecule apart, and are negative where they lie lower. A reaction's top is its highest saddle, or what stands in for one, and its products may lie higher still. Its barrier is that top above the whole molecule's bound state, as it's given. No barrier was searched between that state and the gas or a path's start, so the desorption barrier is taken as the binding's size. A reaction's values are those of the site where its path was followed, and its product may lie lower at another. A table of the fastest reaction's rates takes each method's own fastest at each temperature. But on a layer each reaction's way in from the gas was followed too, and gives the top where it's the harder step. A layer's loss counts from the intact layer, with any co-reactant apart. It's that of one of the better-held molecules, so a weaker one may go sooner, and the last ones later. A method that has no value for it is given r²SCAN+rVV10's in the fates. Those and the uptakes are a freshly dosed layer's, before any co-reactant. A star marks what is bound to the surface, and ·H a molecule or ligand that has taken up a hydrogen.", "rates": {"about": "Rates are by transition-state theory, from each named method's energies on r²SCAN+rVV10's structures, with a value for each temperature. The spread is the range of the methods' logarithms. rev-vdW-DF2 and optB88-vdW are close kin, so their agreement shows little. Gases are ideal, with their translation, rigid rotation, symmetry number and spin. Calculated vibrations are r²SCAN+rVV10's harmonic ones, of the whole molecule and of the surface's light atoms that it engages. A small imaginary one counts as real, and any under 50 cm⁻¹ is raised to that. Vibrations from the clean face are r²SCAN+rVV10's harmonic ones for the same sort of state without the inhibitor, so they leave out any entropy that crowding takes. Estimated vibrations come from a rule of ours, which turns a gas's rigid motions into soft vibrations and is fitted to calculated ones, so their prefactors are only typical ones. On 919 calculated states, most of them outside that fit, it misses the free energy's thermal part by 12% on average (about 13-fold in a rate at 280 °C), and by far more with bulky ligands, so it's shifted to match a like calculated state where there is one. Every site is taken to cover 0.2 nm², to match the calculated one, to ignore its neighbours and to trap each molecule that strikes it while it's empty. Desorption follows from that by detailed balance. “At once” marks a constant over kT/h, about 10¹³ s⁻¹, where this theory fails and no spread is given. A reaction's rate is how fast an unreacted site is converted for good, if that were its only reaction. A product can fall back until its by-product leaves, or until a further step uses it up, which is assumed to take a second. Only the time that a site spends unreacted is counted, so a rate can exceed that step's. A reaction with no barrier, whose product lies below the bound molecule, is taken straight from the gas, with no wait as that molecule, so its rate is an upper limit. A layer's group that leaves as a molecule counts as lost only once it's in the gas. An H atom that splits off an arriving molecule on a metal is assumed not to return. The rate includes the wait for a molecule, so it can't exceed the collisions, and methods that all reach that limit may still differ on the barrier. Tunnelling, other conformers and a weakly bound molecule's free gliding are left out, so the spread isn't the whole error. These are single steps on an ideal face, and not rates of growth.", "celsius": [250, 400, 550], "pressures_Pa": {"precursor": 10, "inhibitor": 100, "co-reactant": 100}}, "surfaces": {"Mo(110)": {"is": "bare Mo(110)", "work_function_eV": {"r²SCAN+rVV10": 4.74}}, "SiO₂": {"is": "amorphous SiO₂ with 4.1 OH per nm²", "note": "This is one patch of 1.5 nm² of one glass, whose sites differ from each other and from other patches'. It has strained small rings, and hollows about 5 Å deep.", "slab's_band_edges_from_the_vacuum_eV": {"r²SCAN+rVV10": {"highest_filled": -8.15, "lowest_empty": -1.93}, "HSE06-D3(BJ)": {"highest_filled": -9.09, "lowest_empty": -1.75}}}}, "precursor_on_the_clean_surfaces": {"Mo(110)": {"doubts": ["Some of these results are doubtful; see the notes after them."], "whole_molecule": {"held_by": "4 bonds between its Mo and the face's Mo and 8 bonds between its Cl and the face's Mo", "shortest_distances_Å": {"its Mo to the face's Mo": 2.58, "its Cl to the face's Mo": 2.41}, "its_most_stretched_bond": "Mo–Cl, by 16%", "bader_charge_of_the_bound_molecule_e": -1.8, "binding_energy_eV": {"r²SCAN+rVV10": -6.78, "rev-vdW-DF2": -6.31, "optB88-vdW": -6.23, "spread": "0.55 eV (8%)"}, "vibrations": "calculated", "desorption": {"log10_prefactor_per_second_at_400_C": 17.4, "log10_rate_constant_per_second": {"r²SCAN+rVV10": [-46.6, -32.3, -23.3], "rev-vdW-DF2": [-42.0, -28.8, -20.4], "optB88-vdW": [-41.3, -28.2, -19.9], "spread": [5.3, 4.1, 3.4]}}}, "fastest_reaction_by_r²SCAN+rVV10_at_400_C": {"equation": "MoCl₅ → MoCl₄* + Cl*", "doubts": ["Some of these results are doubtful; see the notes after them."], "sort": "scission of its Mo–Cl bond", "bader_charge_of_the_gas's_atoms_at_its_end_e": -2.19, "reaction_energy_eV": {"r²SCAN+rVV10": -7.56, "rev-vdW-DF2": -6.98, "optB88-vdW": -6.85, "spread": "0.71 eV (9%)"}, "vibrations": "calculated", "notes_on_the_results": {"doubts": ["No barrier was found on the path to its product, so its rate is an upper limit."]}}, "notes_on_the_results": {"doubts": ["The search for poses also met a reacted state (MoCl₅ → MoCl₃* + Cl* + Cl*) at about -7.7 eV in r²SCAN+rVV10, below the bound molecule and every product on the surface that is given. No path to it is given, so the molecule may be held more firmly than these values and rates suggest."]}}, "SiO₂": {"cell": "1.45 nm², 101 atoms before the gas, 1×1 k-points and 540 eV", "whole_molecule": {"held_by": "1 bond between its Mo and the face's O and 1 hydrogen bond between its Cl and the face's H", "shortest_distances_Å": {"its Mo to the face's O": 2.28, "its Cl to the face's H": 2.11}, "bader_charge_of_the_bound_molecule_e": -0.04, "binding_energy_eV": {"r²SCAN+rVV10": -1.08, "rev-vdW-DF2": -0.9, "optB88-vdW": -1.18, "HSE06-D3(BJ)": -1.15, "spread": "0.28 eV (26%)"}, "vibrations": "calculated", "desorption": {"log10_prefactor_per_second_at_400_C": 17.6, "log10_rate_constant_per_second": {"r²SCAN+rVV10": [8.3, 10.4, 11.7], "rev-vdW-DF2": [10.0, 11.7, 12.8], "optB88-vdW": [7.4, 9.7, 11.1], "HSE06-D3(BJ)": [7.6, 9.9, 11.3], "spread": [2.6, 2.0, 1.7]}}}, "fastest_reaction_by_r²SCAN+rVV10_at_400_C": {"equation": "O–H* + MoCl₅ → O–MoCl₄* + HCl", "doubts": ["Some of these results are doubtful; see the notes after them."], "sort": "exchange of its Cl with the face's O–H", "lengths_at_its_top_Å": {"O–H, parting": 1.83, "H–Cl, forming": 1.31, "Mo–O, forming": 1.96}, "reaction_energy_with_the_by_product_in_the_gas_eV": {"r²SCAN+rVV10": -0.2, "rev-vdW-DF2": -0.15, "optB88-vdW": -0.4, "HSE06-D3(BJ)": -0.35, "spread": "0.25 eV (125%)"}, "the_same_with_the_product_settled_to_a_lower_form_which_the_rates_do_not_use_eV": {"r²SCAN+rVV10": -0.67, "rev-vdW-DF2": -0.5, "optB88-vdW": -0.65, "HSE06-D3(BJ)": -0.72, "spread": "0.22 eV (33%)"}, "desorption_barrier_of_the_by_product_eV": {"r²SCAN+rVV10": 0.34, "rev-vdW-DF2": 0.31, "optB88-vdW": 0.4, "HSE06-D3(BJ)": 0.37, "spread": "0.09 eV (26%)"}, "vibrations": "calculated", "log10_prefactor_per_second_at_400_C": 13.3, "notes_on_the_results": {"doubts": ["Another proposed path, which might be lower, came to nothing in DFT."]}}, "other_reactions": [{"equation": "MoCl₅ → MoCl₄* + Cl*", "no_result": "DFT followed it, but its top, its product or its rate was unsound, so its values are left out. As calculated it wasn't clearly faster than those that are given, though it might be."}]}}, "inhibitor_on_the_clean_surfaces": {"Mo(110)": {"doubts": ["Some of these results are doubtful; see the notes after them."], "whole_molecule": {"held_by": "1 bond between its C and the face's Mo and 4 bonds between its O and the face's Mo", "shortest_distances_Å": {"its C to the face's Mo": 2.16, "its O to the face's Mo": 2.13}, "its_most_stretched_bond": "C–O, by 20%", "bader_charge_of_the_bound_molecule_e": -1.01, "binding_energy_eV": {"r²SCAN+rVV10": -1.94, "rev-vdW-DF2": -1.69, "optB88-vdW": -1.72, "spread": "0.25 eV (13%)"}, "vibrations": "calculated", "desorption": {"log10_prefactor_per_second_at_400_C": 18.4, "log10_rate_constant_per_second": {"r²SCAN+rVV10": [0.3, 4.4, 6.9], "rev-vdW-DF2": [2.8, 6.3, 8.5], "optB88-vdW": [2.5, 6.1, 8.3], "spread": [2.5, 1.9, 1.6]}}}, "fastest_reaction_by_r²SCAN+rVV10_at_400_C": {"equation": "AcOH → C₂H₃O* + O* + H*, in which further bonds part too", "sort": "scission of its O–H bond", "lengths_at_its_top_Å": {"O–H, parting": 1.26}, "bader_charge_of_the_gas's_atoms_at_its_end_e": -2.68, "reaction_energy_eV": {"r²SCAN+rVV10": -4.46, "rev-vdW-DF2": -4.04, "optB88-vdW": -4.04, "spread": "0.42 eV (9%)"}, "vibrations": "calculated", "log10_prefactor_per_second_at_400_C": 13.2, "notes_on_the_results": {"doubts": ["Bonds other than its own changed too, and the energies include that."]}}, "other_reactions": [{"equation": "AcOH → C₂H₃O₂* + H*, by C–H scission", "doubts": ["Some of these results are doubtful; see the notes after them."], "r²SCAN+rVV10": {"reaction_energy_eV": -2.2}, "notes_on_the_results": {"doubts": ["Its reaction energy is that of a lower form of the product, to which no way was calculated."]}}], "notes_on_the_results": {"doubts": ["The bound molecule has a bond far longer than in the gas (C–O, by 20%), so it's only loosely called whole."]}}, "SiO₂": {"cell": "1.45 nm², 101 atoms before the gas, 1×1 k-points and 540 eV", "whole_molecule": {"held_by": "2 hydrogen bonds between its O and the face's H and 1 hydrogen bond between its H and the face's O", "shortest_distances_Å": {"its O to the face's H": 1.74, "its H to the face's O": 1.82}, "bader_charge_of_the_bound_molecule_e": 0.03, "binding_energy_eV": {"r²SCAN+rVV10": -1.1, "rev-vdW-DF2": -1.05, "optB88-vdW": -1.18, "HSE06-D3(BJ)": -1.12, "ωB97M-V": -1.06, "spread": "0.13 eV (12%)"}, "vibrations": "calculated", "desorption": {"log10_prefactor_per_second_at_400_C": 17.6, "log10_rate_constant_per_second": {"r²SCAN+rVV10": [8.2, 10.3, 11.6], "rev-vdW-DF2": [8.7, 10.7, 11.9], "optB88-vdW": [7.4, 9.7, 11.1], "HSE06-D3(BJ)": [8.0, 10.2, 11.5], "ωB97M-V": [8.6, 10.6, 11.8], "spread": [1.3, 1.0, 0.8]}}}, "fastest_reaction_by_r²SCAN+rVV10_at_400_C": {"equation": "OH* + AcOH → OAc* + H₂O", "sort": "condensation of its O–H with the face's O–H group", "lengths_at_its_top_Å": {"O–H, parting": 1.17, "Si–O, parting": 1.78, "H–O, forming": 1.22, "Si–O, forming": 1.84}, "reaction_energy_with_the_by_product_in_the_gas_eV": {"r²SCAN+rVV10": 0.02, "rev-vdW-DF2": 0.08, "optB88-vdW": -0.01, "HSE06-D3(BJ)": 0.03, "ωB97M-V": -0.02, "spread": "0.10 eV"}, "the_same_with_the_product_settled_to_a_lower_form_which_the_rates_do_not_use_eV": {"r²SCAN+rVV10": -0.14, "rev-vdW-DF2": -0.14, "optB88-vdW": -0.2, "HSE06-D3(BJ)": -0.17, "ωB97M-V": -0.16, "spread": "0.06 eV (43%)"}, "desorption_barrier_of_the_by_product_eV": {"r²SCAN+rVV10": 0.55, "rev-vdW-DF2": 0.53, "optB88-vdW": 0.59, "HSE06-D3(BJ)": 0.54, "ωB97M-V": 0.48, "spread": "0.11 eV (20%)"}, "vibrations": "calculated", "log10_prefactor_per_second_at_400_C": 12.3}, "other_reactions": [{"equation": "AcOH → OAc* + H*, by O–H scission, opening one of the face's Si–O bonds", "doubts": ["Its top is the highest structure on the lowest way through all that DFT's search calculated, and may be no true saddle.", "Some of these results are doubtful; see the notes after them."], "r²SCAN+rVV10": {"reaction_energy_eV": -0.92}, "notes_on_the_results": {"doubts": ["At 400 °C its product mostly falls back.", "Its top has no imaginary vibration among the atoms that were moved, so it's very flat, or needs more of the face to move."]}}]}}, "inhibitor_layers": {"Mo(110)": {"form": "a layer of C₂H₃O and O from AcOH, held by C–Mo and O–Mo bonds (AcOH → C₂H₃O* + O* + ½ H₂)", "doubts": ["Some of these results are doubtful; see the notes after them."], "molecules_in_the_cell": 6, "molecules_per_nm2": 3.9, "height_Å": 3.7, "bonds_to_the_face_of_its_largest_fragment": {"C–Mo": {"for_each_molecule": 2.8, "mean_Å": 2.27}, "O–Mo": {"for_each_molecule": 2.7, "mean_Å": 2.21}}, "share_of_the_face_hidden_from_above": 0.85, "widest_opening_from_above_Å": 1.7, "widest_opening_with_one_missing_Å": 2.7, "energy_of_adding_the_first_eV": {"r²SCAN+rVV10": -3.98, "rev-vdW-DF2": -3.7, "optB88-vdW": -3.73, "spread": "0.28 eV (7%)"}, "loss_by_heat": {"equation": "C₂H₃O* → CH₃* + CO*", "doubts": ["An acid's layer on a metal may also decompose by C–O or C–H scission, which wasn't searched, and so may go far sooner than this.", "Some of these results are doubtful; see the notes after them."], "vibrations": "calculated and estimated", "notes_on_the_results": {"doubts": ["By r²SCAN+rVV10 at 400 °C its product mostly falls back, so its rate of crossing is an upper limit on its decomposing by this path.", "In C₂H₃O* → CH₃* + CO* nothing was followed to the gas. Its products lie where the path ended, which may be far above their lowest places. So the molecule may decompose nearly as fast as it crosses that top."]}}, "loss_by_H₂": {"equation": "C₂H₃O* + H₂ → C₂H₄O + H*", "doubts": ["Some of these results are doubtful; see the notes after them."], "vibrations": "calculated", "notes_on_the_results": {"doubts": ["The layer is crowded, in that its weakest molecule gains 1.1 eV less than a lone one in r²SCAN+rVV10. Any one molecule's loss can relieve that, so a fast loss may only thin the layer."]}}, "notes_on_the_results": {"doubts": ["A lone molecule's first product reacted further as DFT relaxed it, and the layer is of what it became. In a crowded layer that might not happen."]}}, "SiO₂": {"form": "a layer of C₂H₃O₂ from AcOH, held by O–Si bonds, in place of some of the face's OH (AcOH + OH* → C₂H₃O₂* + H₂O)", "molecules_in_the_cell": 5, "molecules_per_nm2": 3.4, "height_Å": 2.2, "bonds_to_the_face": {"O–Si": {"for_each_molecule": 1.0, "mean_Å": 1.65}}, "hydrogen_bonds": {"the face's O–H to its O": {"for_each_molecule": 0.2, "mean_Å": 1.73}}, "share_of_the_face_hidden_from_above": 0.6, "widest_opening_from_above_Å": 4.5, "widest_opening_with_one_missing_Å": 7.0, "face's_protons_left_in_the_cell": {"O–H": 1}, "energy_of_adding_the_first_eV": {"r²SCAN+rVV10": -0.14, "rev-vdW-DF2": -0.14, "optB88-vdW": -0.2, "HSE06-D3(BJ)": -0.17, "ωB97M-V": -0.16, "spread": "0.06 eV (43%)"}, "loss_by_heat": {"equation": "C₂H₃O₂* + H* → AcOH", "doubts": ["Some of these results are doubtful; see the notes after them."], "reaction_energy_with_the_by_product_in_the_gas_eV": {"r²SCAN+rVV10": 1.58, "rev-vdW-DF2": 1.35, "optB88-vdW": 1.54, "HSE06-D3(BJ)": 1.57, "ωB97M-V": 1.6, "spread": "0.25 eV (16%)"}, "vibrations": "calculated", "notes_on_the_results": {"doubts": ["The step C₂H₃O₂* + H* → AcOH uses up a cell's 1 remaining acidic H, so by itself it can take at most 1 of its 5 molecules, and only thins the layer.", "The layer is crowded, in that its weakest molecule gains 0.3 eV less than a lone one in r²SCAN+rVV10. Any one molecule's loss can relieve that, so a fast loss may only thin the layer."]}}, "loss_by_H₂": {"equation": "C₂H₃O₂* + H₂ → AcOH + H*", "doubts": ["Some of these results are doubtful; see the notes after them."], "vibrations": "calculated", "notes_on_the_results": {"doubts": ["The layer is crowded, in that its weakest molecule gains 0.3 eV less than a lone one in r²SCAN+rVV10. Any one molecule's loss can relieve that, so a fast loss may only thin the layer."]}}}}, "precursor_on_a_full_layer": {"Mo(110)": {"note": "These take the layer as given, though r²SCAN+rVV10 doesn't show it to stay at 250 or 400 or 550 °C.", "cell": "1.54 nm², with 130 atoms in the slab and its layer, 2×2 k-points and a cutoff of 540 eV", "not_searched": ["No further reaction was searched, since in the learned potential the precursor reacts freely with the face itself."], "whole_molecule": {"held_by": "bonding of its Cl to the face's Mo and bonding of its Mo to an inhibitor's O", "shortest_distances_Å": {"its Mo to an inhibitor's O": 2.19, "its Cl to the face's Mo": 2.52}, "height_of_its_Mo_above_the_undisturbed_layer's_highest_heavy_atom_Å": 0.3, "bader_charge_of_the_bound_molecule_e": -0.99, "binding_energy_eV": {"r²SCAN+rVV10": -2.48, "rev-vdW-DF2": -1.78, "optB88-vdW": -2.01, "spread": "0.70 eV (28%)"}, "vibrations": "estimated", "desorption": {"log10_prefactor_per_second_at_400_C": 18.1, "log10_rate_constant_per_second": {"r²SCAN+rVV10": [-4.6, 0.5, 3.7], "rev-vdW-DF2": [2.2, 5.8, 8.0], "optB88-vdW": [0.0, 4.1, 6.6], "spread": [6.8, 5.3, 4.3]}}}, "fastest_reaction_by_r²SCAN+rVV10_at_400_C": {"equation": "MoCl₅ → its products* (Mo–Cl parted)", "doubts": ["Some of these results are doubtful; see the notes after them."], "sort": "the reaction of a pose as DFT relaxed it", "reaction_energy_eV": {"r²SCAN+rVV10": -2.92, "rev-vdW-DF2": -2.15, "optB88-vdW": -2.39, "spread": "0.77 eV (26%)"}, "vibrations": "estimated", "notes_on_the_results": {"doubts": ["No barrier was found on the path to its product, so its rate is an upper limit.", "That nothing hinders its way from the gas is the learned potential's finding alone."]}}}, "SiO₂": {"note": "These take the layer as given, though r²SCAN+rVV10 doesn't show it to stay at 250 or 400 or 550 °C.", "cell": "1.45 nm², with 126 atoms in the slab and its layer, 1×1 k-points and a cutoff of 540 eV", "not_searched": ["The clean face's reaction MoCl₅ → MoCl₄* + Cl* wasn't searched here."], "whole_molecule": {"held_by": "bonding of its Mo to an inhibitor's O", "shortest_distances_Å": {"its Mo to an inhibitor's O": 2.13}, "height_of_its_Mo_above_the_undisturbed_layer's_highest_heavy_atom_Å": 0.5, "bader_charge_of_the_bound_molecule_e": -0.12, "binding_energy_eV": {"r²SCAN+rVV10": -1.18, "rev-vdW-DF2": -0.99, "optB88-vdW": -1.22, "HSE06-D3(BJ)": -1.16, "spread": "0.23 eV (19%)"}, "vibrations": "estimated", "desorption": {"log10_prefactor_per_second_at_400_C": 17.6, "log10_rate_constant_per_second": {"r²SCAN+rVV10": [6.7, 9.2, 10.7], "rev-vdW-DF2": [8.5, 10.6, 11.8], "optB88-vdW": [6.4, 8.9, 10.5], "HSE06-D3(BJ)": [6.9, 9.3, 10.8], "spread": [2.1, 1.7, 1.3]}}}, "other_reactions": [{"equation": "O–H* + MoCl₅ → O–MoCl₄* + HCl", "r²SCAN+rVV10": {"reaction_energy_with_the_by_product_in_the_gas_eV": 0.45}}]}}, "precursor_on_a_layer_with_one_molecule_missing": {"Mo(110)": {"note": "These take the layer as given, though r²SCAN+rVV10 doesn't show it to stay at 250 or 400 or 550 °C.", "cell": "1.54 nm², with 123 atoms in the slab and its layer, 2×2 k-points and a cutoff of 540 eV", "not_searched": ["No further reaction was searched, since in the learned potential the precursor reacts freely with the face itself."], "whole_molecule": {"held_by": "bonding of its Mo to an inhibitor's O, bonding of its Cl to the face's Mo and bonding of its Mo to the face's Mo", "shortest_distances_Å": {"its Cl to the face's Mo": 2.54, "its Mo to an inhibitor's O": 2.09}, "height_of_its_Mo_above_the_undisturbed_layer's_highest_heavy_atom_Å": 0.0, "bader_charge_of_the_bound_molecule_e": -1.25, "binding_energy_eV": {"r²SCAN+rVV10": -4.06, "rev-vdW-DF2": -3.1, "optB88-vdW": -3.27, "spread": "0.96 eV (24%)"}, "vibrations": "estimated", "desorption": {"log10_prefactor_per_second_at_400_C": 18.1, "log10_rate_constant_per_second": {"r²SCAN+rVV10": [-19.8, -11.3, -6.0], "rev-vdW-DF2": [-10.5, -4.1, -0.1], "optB88-vdW": [-12.2, -5.4, -1.1], "spread": [9.3, 7.2, 5.9]}}}, "fastest_reaction_by_r²SCAN+rVV10_at_400_C": {"equation": "MoCl₅ → MoCl₄* + Cl*", "doubts": ["Some of these results are doubtful; see the notes after them."], "sort": "scission of its Mo–Cl bond", "reaction_energy_eV": {"r²SCAN+rVV10": -4.58, "rev-vdW-DF2": -4.15, "optB88-vdW": -4.13, "spread": "0.45 eV (10%)"}, "vibrations": "from the clean face and estimated", "notes_on_the_results": {"doubts": ["No barrier was found on the path to its product, so its rate is an upper limit.", "That nothing hinders its way from the gas is the learned potential's finding alone.", "The search moved inhibitors by up to 1.6 Å across the face, and the energies include that. No barrier to those moves was calculated, so the layer may block more than this shows."]}}, "other_reactions": [{"equation": "MoCl₅ → its products* (Mo–Cl parted)", "doubts": ["Some of these results are doubtful; see the notes after them."], "r²SCAN+rVV10": {"reaction_energy_eV": -3.68}, "notes_on_the_results": {"doubts": ["No barrier was found.", "At 400 °C its product mostly falls back.", "That nothing hinders its way from the gas is the learned potential's finding alone."]}}]}, "SiO₂": {"note": "These take the layer as given, though r²SCAN+rVV10 doesn't show it to stay at 250 or 400 or 550 °C.", "cell": "1.45 nm², with 121 atoms in the slab and its layer, 1×1 k-points and a cutoff of 540 eV", "not_searched": ["The clean face's reaction MoCl₅ → MoCl₄* + Cl* wasn't searched here."], "whole_molecule": {"held_by": "bonding of its Mo to an inhibitor's O", "shortest_distances_Å": {"its Mo to an inhibitor's O": 2.14}, "height_of_its_Mo_above_the_undisturbed_layer's_highest_heavy_atom_Å": 0.5, "bader_charge_of_the_bound_molecule_e": -0.11, "binding_energy_eV": {"r²SCAN+rVV10": -1.14, "rev-vdW-DF2": -0.94, "optB88-vdW": -1.15, "HSE06-D3(BJ)": -1.1, "spread": "0.21 eV (18%)"}, "vibrations": "estimated", "desorption": {"log10_prefactor_per_second_at_400_C": 17.7, "log10_rate_constant_per_second": {"r²SCAN+rVV10": [6.8, 9.3, 10.8], "rev-vdW-DF2": [8.7, 10.8, 12.0], "optB88-vdW": [6.8, 9.2, 10.8], "HSE06-D3(BJ)": [7.2, 9.6, 11.1], "spread": [1.9, 1.6, 1.2]}}}, "fastest_reaction_by_r²SCAN+rVV10_at_400_C": {"equation": "O–H* + MoCl₅ → O–MoCl₄* + HCl", "sort": "exchange of its Cl with the face's O–H", "lengths_at_its_top_Å": {"O–H, parting": 1.38, "H–Cl, forming": 1.45, "Mo–O, forming": 2.04}, "reaction_energy_with_the_by_product_in_the_gas_eV": {"r²SCAN+rVV10": -0.22, "rev-vdW-DF2": -0.12, "optB88-vdW": -0.33, "HSE06-D3(BJ)": -0.41, "spread": "0.29 eV (132%)"}, "desorption_barrier_of_the_by_product_eV": {"r²SCAN+rVV10": 0.2, "rev-vdW-DF2": 0.21, "optB88-vdW": 0.27, "HSE06-D3(BJ)": 0.22, "spread": "0.07 eV (35%)"}, "vibrations": "calculated and from the clean face and estimated", "log10_prefactor_per_second_at_400_C": 13.2}, "other_reactions": [{"equation": "[C₂H₃O₂]* + MoCl₅ → Cl* + [C₂H₃O₂]MoCl₄, where the inhibitor's group is in square brackets", "doubts": ["Some of these results are doubtful; see the notes after them."], "r²SCAN+rVV10": {"reaction_energy_with_the_by_product_in_the_gas_eV": -0.09}, "notes_on_the_results": {"doubts": ["Its saddle wasn't followed down to the reactants and the products.", "Its saddle is so flat that the precursor's and the reacting atoms' vibrations show no unstable mode, so it may be only a shoulder."]}}]}}}